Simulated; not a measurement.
{"formula": "NaGe3P3", "space_group": "Pmc2_1", "property": "Pockels effect", "method": {"name": "r²SCAN perturbation theory for χ⁽²⁾, the Raman tensors, the Born charges and the vibrations at Γ, in a clamped cell at 0 K and at low optical frequency", "program": "The DFT code, with our own scripts for combining those by Veithen, Gonze and Ghosez's formula", "known_error": "In our tests on three crystals whose gaps in r²SCAN are under 1.5 eV, CdSe's r was 0.9 times the measured one, GaAs's 1.4 times, and CuCl's had the wrong sign."}, "notes": ["r is in Voigt's notation, with x, y and z along a, b and c. Symmetry gives the entries that aren't listed, and all change sign in the inverted crystal.", "Each largest value is over all polarisations of the light and directions of the field. The field's sense, which isn't given, is the one that makes r positive, and its parts' signs follow that.", "A field E changes the refractive index n by −n³rE/2.", "The remaining notes are on the crystal's structure and ground state.", "The gap in r²SCAN is typically 20 to 30% too narrow, by our tests."], "values": {"largest_r_pm_per_V": 1.98, "largest_n3r_pm_per_V": 49.3, "largest_n3r_over_the_permittivity_along_the_field_pm_per_V": 4.5, "of_the_largest_r": {"light_polarised": "along c", "field": "along c", "electrons_part_pm_per_V": 1.49, "ions_part_pm_per_V": 0.49, "clamped_permittivity_along_the_field": 11.0, "vibrations_that_give_most": [{"frequency_cm-1": 92, "part_pm_per_V": 0.36, "kinetic_energy": "62% on Ge and 28% on P"}, {"frequency_cm-1": 384, "part_pm_per_V": -0.2, "kinetic_energy": "69% on P and 31% on Ge"}, {"frequency_cm-1": 47, "part_pm_per_V": -0.2, "kinetic_energy": "71% on Ge and 20% on P"}]}, "r_pm_per_V": {"r33": 1.98, "r13": 0.74, "r42": -0.61, "r51": 0.48, "r23": -0.15}, "electrons_parts_pm_per_V": {"r33": 1.49, "r13": 0.25, "r42": -0.66, "r51": 0.29, "r23": -0.85}, "ions_parts_pm_per_V": {"r33": 0.49, "r13": 0.5, "r42": 0.05, "r51": 0.19, "r23": 0.7}, "refractive_indices_for_light_polarised": {"along a": 3.169, "along b": 2.577, "along c": 2.92}}, "structure": {"cell": {"a": 3.63, "b": 8.412, "c": 10.444}, "sites": [["Na", "2a", 0, 0.1345, 0], ["Ge", "2a", 0, 0.2053, 0.2854], ["Ge", "2a", 0, 0.502, 0.8508], ["Ge", "2b", 0.5, 0.317, 0.5853], ["P", "2a", 0, 0.2725, 0.7209], ["P", "2b", 0.5, 0.129, 0.4226], ["P", "2b", 0.5, 0.434, 0.9875]], "relaxed_in": "r²SCAN", "starting_structure": "a measured one from the Crystallography Open Database"}, "ground_state": {"method": "r²SCAN", "program": "dft", "energy_above_hull_meV_per_atom": 0, "magnetic_order": "none"}, "notes_on_the_results": {"notes": ["The electrons' response keeps r²SCAN's own gap, which is about 1.6 eV on its k-mesh, though a mesh can miss the band edges. The cell is clamped, as above its acoustic resonances, so the part that a piezoelectric strain adds is left out.", "The product n³r is largest for about the same light and field as r.", "The ratio of n³r to the clamped permittivity along the field is largest for about the same light and field as r."]}, "run_times": {"this_property": ["r²SCAN DFPT Raman tensors and χ⁽²⁾ with their ground state (14 atoms, 63 k-points, 390-point k-mesh for the density and further k-points of its own for the field's response): 7.6 min on 16 vCPUs (Intel Xeon).", "r²SCAN DFPT Γ-point phonons, permittivity and Born charges with their ground state (14 atoms, 60 k-points, 420-point k-mesh for the density and further k-points of its own for the field's response): 2.7 min on 16 vCPUs (AMD EPYC).", "Together these used 2.7 vCPU-hours."]}}